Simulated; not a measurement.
{"formula": "SbPS4", "space_group": "P-1", "property": "point defect", "of": {"defect": "interstitial Sb"}, "method": {"name": "r²SCAN+rVV10 supercell at one k-point, searched from several starting structures in PBEsol, corrected for its size, and set against HSE06's band edges", "program": "VASP 6.6.1, with our DFT code for the band edges and the permittivity, and pydefect 0.10.1 for the correction", "known_error": "This sort of defect wasn't checked systematically, but donors' levels deeper than 0.1 eV were 0.4 eV from measured ones on average, and anion vacancies' 0.6 eV; formation energies were 0.5 eV off for Schottky and Frenkel pairs, nearly all in halides, and a like calculation of neutral oxygen vacancies was 0.8 eV off."}, "notes": ["Charges from +3 to −1 were calculated, in a supercell of 144 atoms whose images lie 12.6 Å apart. There, at one mean-value k-point, away from Γ, VASP relaxed 19 defect structures with PBEsol, and then, with r²SCAN+rVV10, the best at each charge that the defect held. A relaxation stops, often at its first step in the second functional, once it is predicted to gain under 4 meV more in the first or 8 meV in the second, and that gain is counted. One that runs out of steps may have up to 50 meV left. The size correction (after Kumagai and Oba) uses a static permittivity of 7 to 22 by axis.", "The remaining notes are on the crystal's structure and ground state.", "The gap in r²SCAN+rVV10 is typically 20 to 30% too narrow, by our tests."], "caution": "Some of these results are doubtful; see the notes after them.", "values": {"host_band_gap_eV": 2.75, "stable_charges": [3, -1], "further_charges_may_be_stable": true, "transition_levels": [{"charges": "+3/-1", "above_valence_band_eV": 1.45, "below_conduction_band_eV": 1.29}], "formation_energy_with_fermi_level_at_valence_band_top_eV": {"+3": -2.39, "+2": -0.88, "+1": 0.56, "0": 1.97, "-1": 3.42}, "formation_energy_with_fermi_level_in_mid_gap_eV": 1.73, "growth_for_these_energies": {"favours_the_defect": "most", "chemical_potentials_from_elements_at_0_K_eV": {"Sb": -0.13}, "in_equilibrium_with": ["elemental P", "solid Sb₂S₃ from the Materials Project"]}, "opposite_growth": {"chemical_potentials_from_elements_at_0_K_eV": {"Sb": -1.12}, "in_equilibrium_with": ["elemental S", "solid P₂S₇ from the Materials Project"], "adds_to_formation_energy_eV": 0.99}, "capture_of_a_carrier": {"charge_before": -1, "captures": "hole", "zero_phonon_line_eV": 1.45, "relaxation_energy_eV": 0.45, "mean_phonon_energy_meV": null, "huang_rhys_factor": null, "classical_barrier_to_nonradiative_capture_eV": null, "emission_peak_if_radiative_eV": 0.99, "emission_width_at_300_K_eV": 0.38}}, "structure": {"cell": {"a": 6.322, "b": 13.014, "c": 22.477, "alpha": 89.91, "beta": 90.07, "gamma": 93.39}, "sites": [["Sb", "2i", 0.085, 0.4965, 0.3203], ["Sb", "2i", 0.1194, 0.773, 0.0878], ["Sb", "2i", 0.1436, 0.9837, 0.342], ["Sb", "2i", 0.3522, 0.9945, 0.8212], ["Sb", "2i", 0.385, 0.2706, 0.5869], ["Sb", "2i", 0.4142, 0.4834, 0.8418], ["P", "2i", 0.066, 0.4323, 0.1751], ["P", "2i", 0.114, 0.7965, 0.4467], ["P", "2i", 0.1411, 0.023, 0.1287], ["P", "2i", 0.3572, 0.9337, 0.6752], ["P", "2i", 0.3999, 0.2946, 0.9451], ["P", "2i", 0.4267, 0.5197, 0.6295], ["S", "2i", 0.0066, 0.5787, 0.1997], ["S", "2i", 0.0317, 0.76, 0.3612], ["S", "2i", 0.0502, 0.9126, 0.1895], ["S", "2i", 0.1194, 0.9032, 0.8997], ["S", "2i", 0.1548, 0.1983, 0.5022], ["S", "2i", 0.1578, 0.9253, 0.6037], ["S", "2i", 0.189, 0.1911, 0.9845], ["S", "2i", 0.2133, 0.6468, 0.8476], ["S", "2i", 0.2424, 0.6308, 0.6615], ["S", "2i", 0.1953, 0.8671, 0.7469], ["S", "2i", 0.2645, 0.4458, 0.5601], ["S", "2i", 0.2671, 0.4364, 0.943], ["S", "2i", 0.211, 0.3665, 0.2474], ["S", "2i", 0.282, 0.938, 0.4431], ["S", "2i", 0.2838, 0.9471, 0.0599], ["S", "2i", 0.2626, 0.424, 0.1036], ["S", "2i", 0.301, 0.6949, 0.4873], ["S", "2i", 0.2962, 0.4068, 0.3998], ["S", "2i", 0.3539, 0.1345, 0.1595], ["S", "2i", 0.3331, 0.7017, 0.0025], ["S", "2i", 0.3852, 0.1469, 0.348], ["S", "2i", 0.4526, 0.0795, 0.7004], ["S", "2i", 0.4726, 0.2599, 0.8594], ["S", "2i", 0.4906, 0.409, 0.6901]], "relaxed_in": "r²SCAN+rVV10", "starting_structure": "a measured one from the Crystallography Open Database"}, "ground_state": {"method": "r²SCAN+rVV10", "program": "our DFT code", "energy_above_hull_meV_per_atom": 0, "magnetic_order": "none"}, "notes_on_the_results": {"notes": ["Aligned by the mean electrostatic potential, HSE06's valence-band top lies 0.31 eV below r²SCAN+rVV10's, and its conduction-band bottom 0.25 eV above r²SCAN+rVV10's, whose gap is 2.19 eV with the supercell's settings. These values leave out spin–orbit coupling, which narrows the ground state's gap by 0.04 eV. Unless it is said below, a deep level stays put while those edges move, so its depth changes by that edge's shift.", "The level (+3/−1) takes more than one electron at once, but there the charge +2 lies 0.06 eV higher, +1 lies 0.05 eV higher and 0 lies 0.00 eV higher, so near that a negative U isn't shown.", "At a charge of +3, it has 5 S at 2.51 to 2.99 Å. At a charge of −1, it has 1 S at 2.37 Å and 1 P at 2.60 Å, and one S atom has moved 2.2 Å away from it.", "At a charge of +1 it or the atoms near it can rearrange, but the best such structure that was found misses being stable by 0.05 eV where it comes nearest: it has 3 S at 2.54 to 2.92 Å.", "From its element at 0 K, whatever else that would form, it costs 0.13 eV less.", "At a charge of −1 the defect can capture a hole from the valence-band top, which frees 1.45 eV. The atoms then rearrange, by 105.5 amu^½ Å in mass-weighted distance, and give 0.45 eV to phonons, so the emission peaks at 0.99 eV. Of that relaxation, 0.11 eV is the correction for the cell's size, mostly for the ions' polarisation beyond it. The motion and its forces are only those within the cell. An atom moves by 1.5 Å or more, so that distance is too long if a like site lies nearer. By the forces that set off that motion, the phonons' mean energy is 26 meV, and so the Huang–Rhys factor is 17. That makes the band 0.26 eV wide at half its height in the cold, and 0.38 eV at 300 K. The two states' parabolas cross 0.54 eV up, which is the classical barrier to capture without light. Any error in HSE06's gap passes into these energies. This capture is at the level (0/−1), 1.45 eV above the valence-band top and 1.30 eV below the conduction-band bottom. That isn't among the levels above, since the state at a charge of 0 misses being stable by 0.00 eV where it comes nearest. In that state, with one unpaired electron and 55% of the atoms' spin on one Sb, it has 2 S at 2.43 to 2.53 Å, and 4 S atoms have moved 0.7 to 0.9 Å off their sites. One pair of parabolas doesn't describe so long a move, so the phonons' energy, the Huang–Rhys factor and the barrier can't be trusted. In our tests in GaN, this method's emission peaks were 0.15 to 0.9 eV too low.", "The search stops at a charge of +3, though the defect has more electrons to lose. So a level may be missing, and the formation energy too high where the Fermi level is low.", "With the Fermi level less than 0.80 eV above the valence-band top its energy is below zero, so it would form until it had pushed the Fermi level back.", "Each charge's spin was chosen at a k-point that splits degenerate levels, and in PBEsol unless another came close there, so a higher one may be the true one. Only its likeliest places were calculated, so a lower one may have been missed. At a charge of −1 it has pushed one S so far that it may have taken that atom's site, and left that atom as the interstitial. The two may then cost less apart. Only the nearest neighbours are listed, so longer bonds may be left out. HSE06 often makes so wide a gap too narrow, by a few tenths of an eV or, in the widest, by over 2 eV, so levels may lie further from one edge or both than is given, and one just inside the true gap may be missed. The edges' error also passes into the formation energies of charged states, and of those with a shallow or localised carrier."]}, "run_times": {"this_property": ["Our DFT code, r²SCAN single point, 2 runs (72 atoms): 3 s (6 k-points) and 3 s (24 k-points) on one H100 GPU.", "Our DFT code, r²SCAN single point with band energies, 3 runs (72 atoms, 6 k-points): from 24 s (bands at 14 k-points) to 55 s (bands at 32 k-points) on 16 vCPUs (AMD EPYC), summing to 2.2 min.", "Our DFT code, r²SCAN single point with band energies (72 atoms, 12 k-points, bands at 4 k-points): 4 s on one H100 GPU.", "Our DFT code, HSE06 single point (72 atoms, 4 k-points): 5.5 min on 32 vCPUs (AMD EPYC).", "Our DFT code, r²SCAN DFPT Γ-point phonons, permittivity and Born charges with their ground state (72 atoms, 8 k-points, further k-points of its own for the field's response): 53 min on 16 vCPUs (Intel Xeon).", "pydefect, finite-size charge corrections, 22 runs: 2 to 5 s each on 4 vCPUs, summing to 67 s.", "Its runs, timed or not, include those on the perfect crystal, and any on an element, but not those behind its hull of competing phases."]}}